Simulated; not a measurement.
{"formula": "Rb2CuVS4", "space_group": "Fddd", "property": "the gap and the moments in HISS, a hybrid with two range separations", "method": {"name": "a middle-range hybrid, starting from the crystal as relaxed in r²SCAN+rVV10", "program": "dft", "run_in": "HISS", "in_general": "HISS has exact exchange only at middle range (Lucero et al., 2012). Spin–orbit coupling and zero-point motion are left out. Allowing for those, in our tests it usually beat HSE06 in main-group semiconductors above 1.5 eV (tetrahedral ones mostly within 0.3), copper and silver halides, and wide-gap ionic crystals, though there it stays too narrow. Narrower gaps were too wide, and transition-metal oxides' by up to 3 eV. The DFT code gives the levels and the moments, and our own scripts find the band edges among them.", "caveats": ["The authors of HISS fitted its three parameters partly to the band gaps of a small set of solids, and this crystal may have been among them."]}, "notes": ["The DFT code calculated the crystal as relaxed in r²SCAN+rVV10, with no atom moved, in HISS, which has exact exchange only at middle range, on PBE: at most 36%, where two electrons are 0.8 Å apart, and none where they meet or are far apart."], "values": {"band_gap_by_HISS_in_eV": 2.69, "excess_of_the_least_direct_gap_over_the_band_gap_by_HISS_in_eV": 0.23}, "structure": {"origin_choice": 2, "cell": {"a": 5.405, "b": 13.221, "c": 23.186}, "sites": [["Rb", "16g", 0.125, 0.125, 0.4462], ["Cu", "8a", 0.125, 0.125, 0.125], ["V", "8b", 0.125, 0.125, 0.625], ["S", "32h", 0.1073, 0.2801, 0.9286]], "relaxed_in": "r²SCAN+rVV10", "starting_structure": "a measured one from the Crystallography Open Database"}, "notes_on_the_results": {"notes": ["Band gap (HISS): 2.69 eV, indirect, from a point near k = (0.51, 0, 0.26) to a point near k = (0, 0, 0.5). The least direct gap is 2.92 eV, at a point near k = (0.47, 0, 0). r²SCAN+rVV10's own gap is 1.45 eV, and its least direct gap is 1.74 eV. Here k is in the reciprocal axes of the conventional cell."]}, "run_times": {"this_calculation": ["HISS single point with band energies (16 atoms, 40 k-points, bands at 3 k-points): 85 s on 32 vCPUs (AMD EPYC)."]}}